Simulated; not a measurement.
{"formula": "YMgCo2Ni2", "space_group": "Imm2", "property": "magnetic moments under pressure", "method": {"name": "r²SCAN, from cells of slightly less and more volume with the shape and atoms relaxed, at 0 K", "program": "dft", "known_error": "In our tests of r²SCAN on three strongly magnetic metals, the net moment's fall with pressure was within 12% of the measured one in two of them, but three times too small in YFe₂, and in 29 crystals whose d ln m/d ln V was 1 or more, another meta-GGA found no magnetic order in half, and typically differed by a factor of two in the rest."}, "notes": ["The remaining notes are on the crystal's structure and ground state.", "r²SCAN puts the magnetic metals Cr, Fe and Co too low in energy beside many of their compounds, so one that has been made can seem unstable, most of all where that element is among its competing phases.", "r²SCAN can give a metal moments that are too large, or that the real one lacks, and can choose the wrong order."], "structure": {"cell": {"a": 4.853, "b": 5.053, "c": 7.007}, "sites": [["Y", "2a", 0, 0, 0], ["Mg", "2b", 0, 0.5, 0.2438], ["Co", "4c", 0.2527, 0, 0.3727], ["Ni", "4d", 0, 0.2475, 0.6229]], "relaxed_in": "r²SCAN", "starting_structure": "a calculated one from the Materials Project"}, "values": {"log_moment_slope_with_log_volume": 0.98, "hydrostatic_bulk_modulus_GPa": 120}, "ground_state": {"method": "r²SCAN", "program": "dft", "energy_above_hull_meV_per_atom": 29, "magnetic_order": "ferromagnetic"}, "notes_on_the_results": {"notes": ["With 2% less and more volume (steps of 0.02 in ln V), and the shape and atoms relaxed, in the same magnetic order, the pressure changes by +2.52 and −2.29 GPa, which is a bulk modulus of 120 GPa. Each 1% of volume changes a by 0.28%, b by 0.38% and c by 0.34%.", "The integral of the spin density's size, which is 0.84 μB per atom, changes by −1.91% when squeezed and by +2.01% when stretched, so d ln m/d ln V is 0.98. The net moment changes by −0.047 and +0.056 μB per formula unit."]}, "run_times": {"this_property": ["r²SCAN relaxation in a fixed cell, 8 runs (6 atoms, 10×10×10 k-mesh, spin-polarised): from 21 s (2 steps) to 76 s (3 steps) on 16 vCPUs, summing to 7.2 min."]}}